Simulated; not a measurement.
{"formula": "La2IrPt", "space_group": "Amm2", "property": "Bader charges", "method": {"name": "r²SCAN, with Bader's analysis of the density", "program": "our DFT code", "known_error": "In our tests on over 100 crystals, our DFT code's and VASP's mean charges of an element differed by 0.01 e in the median, and by about 0.3 e at most, in perchlorates, where our DFT code's match a calculation with all the electrons."}, "notes": ["A Bader charge is not an oxidation state: in a salt it's usually smaller, and in an alloy it also counts how the atoms share the space.", "Our own script averages the atoms' charges, and gives any maximum of the density on a bond between two like atoms of a non-metal or metalloid to those atoms.", "Electrons between the atoms, as in an electride, count as an atom's unless the density has a maximum there.", "The values leave out spin–orbit coupling."], "values": {"mean_charges_e": {"La": 1.46, "Ir": -1.5, "Pt": -1.42}, "mean_basin_volumes_Å3": {"La": 21.4, "Ir": 28.0, "Pt": 27.5}}, "structure": {"cell": {"a": 4.369, "b": 4.022, "c": 11.186}, "sites": [["La", "2a", 0, 0, 0], ["La", "2b", 0.5, 0, 0.2765], ["Ir", "2a", 0, 0, 0.7335], ["Pt", "2b", 0.5, 0, 0.5534]], "relaxed_in": "r²SCAN", "starting_structure": "a calculated one from the Alexandria database"}, "ground_state": {"method": "r²SCAN", "program": "our DFT code", "energy_above_hull_meV_per_atom": 19, "magnetic_order": "none"}, "notes_on_the_results": {"notes": ["The remaining notes are on the crystal's structure and ground state.", "The crystal lies 19 meV per atom above another structure of this formula, one built by analogy with a form of IrPtSn₂, in space group P-3m1."]}, "run_times": {"this_property": ["Our DFT code, r²SCAN single point with Bader charges (4 atoms, 2,112 k-points): 56 s on 4 vCPUs (AMD EPYC)."]}}